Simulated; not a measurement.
{"what": "One H atom of 5 eV hits bare Cu(111), along the normal, as an ion from a plasma would", "aimed_at": "point 1 of an evenly scattered sequence", "series": "Other records change one of the energy, the projectile, the angle, the aim and the surface.", "method": "Born–Oppenheimer dynamics on r²SCAN forces from plane-wave PAW DFT in VASP, at a cutoff of 400 eV, with the PAW files Cu and H_GW, the Γ point, Gaussian smearing of 0.2 eV and no dipole correction. Our script moved the atoms by velocity Verlet, with a varying time step. The slab was relaxed in r²SCAN, to forces of 0.03 eV/Å, and starts at rest, with no thermal or zero-point motion. The H arrives as a neutral atom with 5 eV far from the surface, and stands for an ion that has been neutralised on its way in. It starts 1.3 Å beyond a bond's length, without spin, which the metal would soon quench, and at the speed that gives the total energy of the spin-polarised atom far away. The atoms at the slab's back are on weak springs, with friction and a mass of at least 16 daltons, so that they take up the shock as a deep solid would. Atoms over 5.2 Å to the side of the first contact have a weaker friction, which takes up what would have spread sideways, unless the projectile has touched them or they're off their sites. Spin-polarised states are tried as atoms come loose, but only for H and for those with two or more unpaired electrons when free, and not always for fast ones, which can be taken out from 1 Å beyond a bond's length. If a trial's state is lower, and the atom or group that gains the moment is loose, that gets the difference back as motion, having been pulled back by too high a state. Otherwise the difference is lost. Whatever comes clear of the slab is taken out of the cell, and its energy is corrected for the rest of its way by calculating it and the slab apart. The run ends 60 fs after the last atom had 1 eV or was on its way out, or at a limit of time or steps. It goes on for up to 510 fs after the hardest collision while a halogen, or a projectile heavier than He, is driven in and most of the energy is potential, since it may then rebound. If a bond has changed, an atom other than H is over 2 Å from its place, or the slab has gained or lost an atom, it's then relaxed with its back held, which is a sudden quench.", "surface": "The slab was cut from the bulk crystal, with 5 atomic layers. The lowest 2 are held at the bulk's places. For this impact it was repeated sideways, to 2.58 times the area. The cell is Cu₁₅₅, over 170 Å², and 8.2 Å thick. Here only 31 atoms count as its back, and the rest are free.", "known_errors": "This is one trajectory, and no yield or mean. The first collision changes smoothly with the aim and the energy, but what leaves and what damage stays can change wholly with a shift of a few tenths of an Å, as a real surface's vibrations would bring. The surface is undamaged, where one under a plasma is soon disordered. The electrons stay in their ground state, so an ion's neutralisation energy and any heating of the electrons are left out. Along the part of its path that lies no more than 1 Å outside the slab, Lindhard and Scharff's formula puts the projectile's loss to them at 0.8 eV (16% of its energy), which is only a rough guide for so slow an atom. For H on a metal the loss to the electrons may well be larger than the loss to the atoms that is calculated here: in simulations with electronic friction, H of 2.76 eV on W(110) gave the atoms only 3 to 16% of its mean loss (Martin-Barrios et al., Phys. Chem. Chem. Phys. 24, 20813 (2022)). The usual cells' sizes and frictions were tested with the learned potential NEP89 and a ZBL repulsion, on 780 impacts of Ar at 25 to 75 eV on 13 surfaces, against cells of about 800 to 1,500 atoms, which for the amorphous ones were wider but no deeper. The projectile's fate was the same in 97%, and the energy that it kept differed by a mean 0.4% of the impact's. Where either cell lost an atom off its top, both lost as many in about 70%. The counts of broken bonds differed by 28% of their mean. This sort of impact hasn't been checked against measurements.", "doubts": ["Some of these results are doubtful; see the notes after them."], "depths": "Depths count down from the host's top, which is the highest atom of its own elements in the slab at rest, outside any loose molecule, and are negative above that. Bonds are judged by distance.", "first_atoms_near_the_line_of_flight_in_r²SCAN": [{"atom": "Cu", "depth_Å": 0.0, "off_the_line_by_Å": 0.71, "bonded_to": "9 Cu", "its_shortest_bond_Å": 2.51, "Bader_charge_e": -0.03}, {"atom": "Cu", "depth_Å": 0.0, "off_the_line_by_Å": 1.9, "bonded_to": "9 Cu", "its_shortest_bond_Å": 2.51, "Bader_charge_e": -0.03}, {"atom": "Cu", "depth_Å": 0.0, "off_the_line_by_Å": 1.96, "bonded_to": "9 Cu", "its_shortest_bond_Å": 2.51, "Bader_charge_e": -0.03}, {"atom": "Cu", "depth_Å": 2.08, "off_the_line_by_Å": 0.74, "bonded_to": "12 Cu", "its_shortest_bond_Å": 2.51, "Bader_charge_e": 0.03}], "outcome_in_r²SCAN": "The H is reflected, and keeps 4.60 eV (92.0% of its energy). Nothing else leaves within 84 fs. No bond is left broken or new.", "the_trajectory_in_r²SCAN": {"fs": 84, "steps": 96, "the_projectile's_greatest_depth_Å": -0.31, "its_closest_approaches_Å": {"Cu": 1.01}, "what_came_clear": [{"what": "H", "through": "the top", "clear_after_fs": 21, "kinetic_energy_far_away_eV": 4.6, "degrees_from_the_normal": 26, "turned_by_degrees": 154, "cost_of_the_rest_of_its_way_when_taken_out_eV": 0.67}], "greatest_kinetic_energy_of_one_of_the_slab's_atoms_eV": {"Cu": {"in_the_trajectory": 0.17, "from_a_head-on_collision_of_two_free_atoms": 0.31}}, "where_the_energy_is_at_the_end_eV": {"the_motion_of_all_that_left": 4.6, "the_motion_of_all_that_stayed": 0.15, "potential_energy": 0.18, "taken_up_by_friction": 0.01, "lost_by_the_total's_error": 0.06}, "some_steps": {"columns": ["fs", "the projectile's depth, Å", "its kinetic energy, eV", "its nearest atom, Å", "the slab's kinetic energy, eV", "the potential energy, eV"], "rows": [[0.3, -2.76, 5.09, "Cu 2.85", 0.0, -0.1], [2.2, -2.13, 6.06, "Cu 2.24", 0.0, -1.08], [4.0, -1.49, 7.11, "Cu 1.65", 0.0, -2.16], [5.8, -0.87, 5.27, "Cu 1.12", 0.0, -0.36], [6.7, -0.63, 3.32, "Cu 1.01", 0.03, 1.61], [8.0, -0.46, 5.9, "Cu 1.22", 0.12, -1.13], [9.8, -0.35, 6.06, "Cu 1.29", 0.14, -1.3], [11.7, -0.32, 5.66, "Cu 1.29", 0.17, -0.92], [13.5, -0.39, 6.56, "Cu 1.43", 0.19, -1.85], [15.9, -0.66, 3.56, "Cu 1.04", 0.26, 1.1], [17.9, -1.25, 6.85, "Cu 1.53", 0.35, -2.29], [19.6, -1.84, 6.12, "Cu 2.12", 0.33, -1.51], [59.7, null, null, null, 0.06, 0.28]]}}, "the_hardest_collision": {"about": "The step with the greatest force on the projectile, before anything had left. Its potential energy counts from the slab at rest and the projectile far away, and is a single point in each method on r²SCAN's structures. ", "fs": 6.7, "depth_Å": -0.63, "nearest_atom": "Cu", "distance_Å": 1.01, "r²SCAN_force_eV_per_Å": 23.0, "the_projectile's_kinetic_energy_eV": 3.32, "potential_energy_eV": {"r²SCAN": 1.61, "r²SCAN+rVV10": 1.57, "PBEsol": 1.51, "RPBE": 2.01}, "the_methods'_spread": "0.50 eV, which is 10% of the impact's energy"}, "starting_structure": {"about": "36 atoms at and beneath the first contact, relaxed in r²SCAN. All places are in Cartesian Å, with x and y from the aim, and z from the host's top. The line of flight crosses x = y = 0 at z = 2.00.", "cell": [[13.081, 5.035, 0.0], [-10.901, 8.811, 0.0], [0.0, 0.0, 22.2]], "atoms": ["Cu -0.71 -0.04 0.00", "Cu 1.46 1.22 0.00", "Cu 1.47 -1.31 0.00", "Cu -0.72 2.47 0.00", "Cu -0.72 -2.56 0.00", "Cu -2.90 1.22 0.00", "Cu -2.89 -1.30 0.00", "Cu 3.65 -0.04 0.00", "Cu 1.47 3.74 0.00", "Cu 1.47 -3.82 0.00", "Cu 3.65 2.48 0.00", "Cu 3.65 -2.56 0.00", "Cu -2.90 3.74 0.00", "Cu -2.89 -3.82 0.00", "Cu 0.74 -0.04 -2.08", "Cu -1.44 1.22 -2.08", "Cu -1.44 -1.30 -2.08", "Cu 0.74 2.48 -2.08", "Cu 0.74 -2.56 -2.08", "Cu 2.92 1.22 -2.08", "Cu 2.92 -1.30 -2.08", "Cu -3.61 -0.04 -2.08", "Cu -1.44 3.74 -2.08", "Cu -1.44 -3.82 -2.08", "Cu -3.62 2.47 -2.08", "Cu -3.63 -2.56 -2.08", "Cu 2.92 3.74 -2.08", "Cu 2.92 -3.82 -2.08", "Cu 0.01 1.22 -4.16", "Cu 0.01 -1.30 -4.15", "Cu -2.17 -0.04 -4.16", "Cu 2.20 -0.04 -4.16", "Cu -2.16 2.48 -4.16", "Cu 2.19 2.48 -4.15", "Cu -2.16 -2.55 -4.16", "Cu 2.19 -2.56 -4.16"]}, "notes_on_the_results": {"doubts": ["The total energy fell by up to 0.11 eV (2% of the impact's energy).", "The total energy's final error, of 0.06 eV (1% of the impact's energy), is over a tenth of the little that the projectile lost."]}, "run_times": ["r²SCAN relaxation in VASP (155 atoms): 2,697 s on 32 vCPUs (Intel Xeon).", "single points of a free atom or molecule in VASP, in several spin states (r²SCAN) (1 atoms): 30 s on 16 vCPUs (AMD EPYC).", "a leg of a r²SCAN trajectory in VASP (156 atoms): 8,595 s on 32 vCPUs (AMD EPYC).", "single points in VASP (r²SCAN, r²SCAN+rVV10, PBEsol, RPBE), 2 runs (155 to 156 atoms): 1,386 to 1,581 s each on 32 vCPUs (AMD EPYC).", "single points of a free atom or molecule in VASP, in several spin states (r²SCAN, r²SCAN+rVV10, PBEsol, RPBE) (1 atoms): 65 s on 16 vCPUs (AMD EPYC).", "r²SCAN single point in VASP, with Bader's charges by critic2 (155 atoms): 992 s on 32 vCPUs (Intel Xeon)."]}